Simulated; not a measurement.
{"formula": "SrSe", "space_group": "Fm-3m", "property": "point defect", "of": {"defect": "interstitial Sr"}, "method": {"name": "r²SCAN+rVV10 supercell at one k-point, searched from several starting structures in PBEsol, corrected for its size, and set against HSE06's band edges", "program": "VASP 6.6.1, with our DFT code for the band edges and the permittivity, and pydefect 0.10.1 for the correction"}, "notes": ["Charges from +2 to 0 were calculated, in a supercell of 54 atoms whose images lie 13.2 Å apart. There, at one mean-value k-point, away from Γ, VASP relaxed four defect structures with PBEsol, and then, with r²SCAN+rVV10, the best at each charge that the defect held. A relaxation stops, often at its first step in the second functional, once it is predicted to gain under 4 meV more in the first or 8 meV in the second, and that gain is counted. One that runs out of steps may have up to 50 meV left. The size correction (after Kumagai and Oba) uses a static permittivity of 10.2.", "The remaining notes are on the crystal's structure and ground state.", "The gap in r²SCAN+rVV10 is typically 20 to 30% too narrow, by our tests."], "caution": "Some of these results are doubtful; see the notes after them.", "structure": {"cell": {"a": 6.243}, "sites": [["Sr", "4a", 0, 0, 0], ["Se", "4b", 0.5, 0.5, 0.5]], "relaxed_in": "r²SCAN+rVV10", "starting_structure": "a measured one from the Crystallography Open Database"}, "values": {"host_band_gap_eV": 3.06, "stable_charges": [2, 1, 0], "further_charges_may_be_stable": true, "transition_levels": [{"charges": "+2/+1", "above_valence_band_eV": 2.82, "below_conduction_band_eV": 0.24}, {"charges": "+1/0", "above_valence_band_eV": null, "below_conduction_band_eV": null}], "formation_energy_with_fermi_level_at_valence_band_top_eV": {"+2": -0.99, "+1": 1.83, "0": null}, "formation_energy_with_fermi_level_in_mid_gap_eV": 2.07, "growth_for_these_energies": {"favours_the_defect": "most", "chemical_potentials_from_elements_at_0_K_eV": {"Sr": 0.0}, "in_equilibrium_with": ["elemental Sr"]}, "opposite_growth": {"chemical_potentials_from_elements_at_0_K_eV": {"Sr": -4.78}, "in_equilibrium_with": ["elemental Se"], "adds_to_formation_energy_eV": 4.78}, "unpaired_electrons": {"+2": 0, "+1": 1}}, "ground_state": {"method": "r²SCAN+rVV10", "program": "our DFT code", "energy_above_hull_meV_per_atom": 0, "magnetic_order": "none"}, "notes_on_the_results": {"notes": ["Aligned by the mean electrostatic potential, HSE06's valence-band top lies 0.32 eV below r²SCAN+rVV10's, and its conduction-band bottom 0.18 eV above r²SCAN+rVV10's, whose gap is 2.57 eV with the supercell's settings. Unless it is said below, a deep level stays put while those edges move, so its depth changes by that edge's shift.", "The level (+1/0) isn't given: a further electron may well be held like the one before it, but this method can't show how deeply. It isn't known whether the defect can turn negative. At a charge of +1 the electron has a wide orbital made of the band's own states, so that electron's energy is counted from the conduction-band bottom, and moves with it from r²SCAN to HSE06.", "At a charge of +2, it has 4 Se at 2.79 Å and 4 Sr at 3.16 Å. At a charge of +1, with one unpaired electron and 35% of the atoms' spin on five Sr, it has 4 Se at 2.79 Å and 4 Sr at 3.14 Å.", "The following capture's numbers are only for information, and aren't settled, since a carrier has a wide orbital, which so small a cell confines. At a charge of +1 the defect can capture a hole from the valence-band top, which frees 2.82 eV. The atoms then move, by 0.6 amu^½ Å in mass-weighted distance, and give 0.15 eV to phonons, so the emission peaks at 2.67 eV. Of that relaxation, 0.14 eV is the correction for the cell's size, mostly for the ions' polarisation beyond it. The motion and its forces are only those within the cell. They relax too little within the cell for the phonons' energy to be told from noise, but by a classical estimate the band is 0.21 eV wide at half its height at 300 K. As it came, that energy is 19 meV, for a Huang–Rhys factor of 8.2, which is only for information. The two states' parabolas cross 11.7 eV up, which is the classical barrier to capture without light. Any error in HSE06's gap passes into these energies.", "These further numbers aren't settled. By r²SCAN+rVV10's own states, at +2, +1 and 0, (+1/0) lies 0.04 eV inside the conduction band. A carrier in a wide orbital is counted from its band edge there, and moves with it from r²SCAN to HSE06. The energy of so spread an electron depends on the cell. At its one k-point, the perfect crystal's lowest empty level lies 0.39 eV above the conduction-band bottom.", "These numbers aren't settled, and are only for information. With the Fermi level at the valence-band top, the formation energy came out at 4.84 eV or less at a charge of 0. A bound isn't a run's energy, but that of the next charge with a weakly bound carrier added.", "With the Fermi level less than 0.50 eV above the valence-band top its energy is below zero, so it would form until it had pushed the Fermi level back.", "Only the nearest neighbours are listed, so longer bonds may be left out. HSE06 often makes so wide a gap too narrow, by a few tenths of an eV or, in the widest, by over 2 eV, so levels may lie further from one edge or both than is given, and one just inside the true gap may be missed. The edges' error also passes into the formation energies of charged states, and of those with a shallow or localised carrier."], "on_the_method": {"known_error": "This sort of defect wasn't checked systematically, but donors' levels deeper than 0.1 eV were 0.4 eV from measured ones on average, and anion vacancies' 0.6 eV; formation energies were 0.5 eV off for Schottky and Frenkel pairs, nearly all in halides, and a like calculation of neutral oxygen vacancies was 0.8 eV off."}}, "run_times": {"this_property": ["Our DFT code, r²SCAN single point, 2 runs (2 atoms): 4 s (5×5×5 k-mesh) and 5 s (9×9×9 k-mesh) on 4 vCPUs (AMD EPYC).", "Our DFT code, r²SCAN single point with band energies, 2 runs (2 atoms, 5×5×5 k-mesh): 3 s (bands at 6 k-points) and 5 s (bands at 46 k-points) on 4 vCPUs (AMD EPYC).", "Our DFT code, HSE06 single point with band energies (2 atoms, 5×5×5 k-mesh, bands at 1 k-point): 9 s on 16 vCPUs (Intel Xeon).", "Our DFT code, r²SCAN single point with band energies (2 atoms, 7×7×7 k-mesh, bands at 4 k-points): 6 s on 4 vCPUs (Intel Xeon).", "Our DFT code, r²SCAN DFPT Γ-point phonons, permittivity and Born charges with their ground state (2 atoms, 5×5×5 k-mesh, further k-points of its own for the field's response): 25 s on 4 vCPUs (Intel Xeon).", "pydefect, finite-size charge corrections, 7 runs: 2 to 3 s each on 4 vCPUs (AMD EPYC), summing to 15 s.", "Its runs, timed or not, include those on the perfect crystal, and any on an element, but not those behind its hull of competing phases."]}}